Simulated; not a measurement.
{"formula": "AgI2Br4", "space_group": "P1", "property": "plasma frequency and Fermi velocity", "method": {"name": "r²SCAN+rVV10", "program": "The DFT code and BoltzTraP2 26.3.1", "known_error": "In our tests on 28 metals, its plasma frequencies missed the measured ones by 13% in the median and were mostly too high, most of all in the magnets Fe and FeSn, at 1.7 and 2.6 times the measured."}, "notes": ["BoltzTraP2 interpolated the bands from 1348 irreducible k-points. The sums over the Fermi surface are at 300 K, without spin–orbit coupling. The plasma frequency is Drude's, unscreened. All electrons are taken to have one mean free path λ, which isn't calculated. Correlations that make electrons heavier are left out."], "caution": "The crystal's structure or ground state is in some doubt; see the notes after the results.", "values": {"plasma_frequency_eV": 1.99, "rms_fermi_velocity_1e5_m_per_s": 4.3, "resistivity_times_mean_free_path_1e-16_ohm_m2": 55.3, "lowest_plasma_frequency_eV": 0.37, "highest_plasma_frequency_eV": 3.2, "resistivity_times_mean_free_path_along_best_axis_1e-16_ohm_m2": 21.8, "resistivity_times_mean_free_path_along_worst_axis_1e-16_ohm_m2": null}, "structure": {"cell": {"a": 5.663, "b": 6.835, "c": 7.238, "alpha": 69.93, "beta": 64.8, "gamma": 97.19}, "sites": [["Ag", "1a", 0, 0, 0], ["I", "1a", 0.579, 0.4361, 0.6573], ["I", "1a", 0.9009, 0.1038, 0.3661], ["Br", "1a", 0.0778, 0.9281, 0.641], ["Br", "1a", 0.2808, 0.7426, 1.0073], ["Br", "1a", 0.4311, 0.5869, 0.361], ["Br", "1a", 0.7275, 0.2718, 1.0305]], "relaxed_in": "r²SCAN+rVV10", "starting_structure": "a calculated one from the Alexandria database"}, "ground_state": {"method": "r²SCAN+rVV10", "program": "dft", "energy_above_hull_meV_per_atom": 59, "magnetic_order": "none"}, "notes_on_the_results": {"notes": ["The plasma frequency is 3.20 eV at 4° from c, 1.22 at 4° from [1−10] and 0.37 at 23° from [11−1], with a root mean square of 1.99. On their own k-mesh, these sums have 0.26 states per eV and atom at the Fermi level.", "The resistivity times λ is 21.8 × 10⁻¹⁶ Ω m² along c, 129 along [1−10] and 1400 at 24° from [11−1], with a harmonic mean of 55.3. A product of over 999 isn't given as a value, since it is only rough, and the k-mesh's noise can make it far too low.", "The remaining notes are on the crystal's structure and ground state.", "The crystal's relaxation moved far from the starting structure.", "By the formula's charges, there are holes on its Ag or its anions, which r²SCAN+rVV10 may spread too far. So the real crystal may have moments or a gap, as most other salts with such holes do in our calculations."]}, "run_times": {"this_property": ["r²SCAN+rVV10 single point with band energies, 5 runs (7 atoms, 210 k-points): from 9 s (bands at 170 k-points) to 47 s (bands at 1,348 k-points) on 16 vCPUs, summing to 2.2 min.", "BoltzTraP2, band interpolation and Boltzmann transport, 3 runs (7 atoms, 3 bands): from 2 s (170 irreducible k-points) to 6 s (1,348 irreducible k-points) on 4 vCPUs (Intel Xeon), summing to 10 s.", "Together these used 36 vCPU-minutes."]}}